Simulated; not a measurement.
{"formula": "Cs2TcF7", "space_group": "C2/c", "property": "band gap", "method": {"name": "HSE06, without phonons or spin–orbit coupling", "program": "dft", "known_error": "In our one test on a magnet of a 4d or 5d metal HSE06's gap was about 2 eV wider than the measured one, and in 44 magnetic insulators of 3d metals it missed by 0.7 eV on average."}, "notes": ["HSE06's band edges were sought on its k-mesh, at points where the ground state's bands lie at or near their edges, and where its own levels pointed to a narrower gap. So a place that symmetry doesn't fix is usually taken from those bands, and is only rough.", "Excitations within a partly filled d shell can absorb light far below this gap.", "Coordinates of k are in the reciprocal axes of the conventional cell.", "The remaining notes are on the crystal's structure and ground state.", "r²SCAN can choose the wrong magnetic order, or give one to a crystal that really has none."], "caution": "The crystal's structure or ground state is in some doubt; see the notes after the results.", "structure": {"cell": {"a": 15.293, "b": 6.439, "c": 10.464, "beta": 134.44}, "sites": [["Cs", "8f", 0.1685, 0.0455, 0.2544], ["Tc", "4e", 0, 0.529, 0.25], ["F", "4e", 0, 0.8304, 0.25], ["F", "8f", 0.069, 0.2835, 0.4035], ["F", "8f", 0.0755, 0.3795, 0.9836], ["F", "8f", 0.1562, 0.4651, 0.8223]], "relaxed_in": "r²SCAN", "starting_structure": "a calculated one from the Alexandria database"}, "values": {"band_gap_eV": 3.89, "gap_type": "indirect, but nearly direct", "valence_top_at": "zone-boundary point k = (1, 0, −0.5)", "conduction_bottom_at": "zone-boundary point k = (0.5, 0.5, −0.5)", "least_direct_gap_eV": 3.9, "least_direct_gap_at": "near k = (1, 0.33, −0.5)"}, "ground_state": {"method": "r²SCAN", "program": "dft", "energy_above_hull_meV_per_atom": 0, "band_gap_eV": 2.28, "magnetic_order": "antiferromagnetic", "kind_of_order_is_decided_in_this_method": false}, "notes_on_the_results": {"notes": ["The remaining notes are on the crystal's structure and ground state.", "The magnetic order is undecided, since the lowest states are too close to rank with confidence."]}, "run_times": {"this_property": ["HSE06 single point with band energies (20 atoms, 24 k-points, bands at 5 k-points, spin-polarised): 75 s on 16 vCPUs (Intel Xeon)."]}}